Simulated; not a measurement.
{"formula": "ZrV2O6", "space_group": "Cm", "property": "piezoelectric response", "method": {"name": "r²SCAN+U (U = 1 eV on V), from the Berry phases and stresses of strained cells, the Born charges and the vibrations at Γ, at 0 K, with those charges from Berry phases, and with the electronic permittivity in HSE06, in its magnetic order and averaged over that order's domains", "program": "dft", "known_error": "In our tests of r²SCAN on three crystals like wurtzite, d₃₃ was 2 to 20% from the measured one, and a soft crystal's coefficients, or those whose electrons' and atoms' parts largely cancel, can be much further off; none of those tests was on a magnet."}, "notes": ["Perturbation theory here doesn't take r²SCAN with spin, so the electronic permittivity, on which k² and g rest in part, is HSE06's. In our tests HSE06's electronic permittivity was 5% below the measured one in MnO, and 7 to 25% below PBEsol+U's in four oxides.", "The coefficients are the independent ones of one structural domain, in Voigt's notation, with x along a and y in the plane of a and b. e is for a held strain, and d for a free crystal.", "The remaining notes are on the crystal's structure and ground state.", "r²SCAN+U can choose the wrong magnetic order, or give one to a crystal that really has none.", "A U can give moments to a compound with one d electron that really has none, as it does the metal SrVO₃, and VO₂, whose ions really pair."], "values": {"largest_longitudinal_e_C_per_m2": 2.21, "largest_longitudinal_d_pC_per_N": 18.0, "largest_shear_d_pC_per_N": 23.5, "size_of_hydrostatic_d_pC_per_N": 8.3, "largest_longitudinal_g_mV_m_per_N": 40.1, "largest_thickness_coupling_k2_percent": 5.5, "largest_shear_thickness_coupling_k2_percent": 8.4, "largest_clamped_film_e31f_C_per_m2": 2.36, "largest_harvesting_figure_GPa": 13.3, "e_C_per_m2": {"e11": -0.27, "e12": 0.42, "e13": 0.19, "e15": 0.78, "e24": 1.15, "e26": 0.48, "e31": -0.2, "e32": 0.77, "e33": 1.79, "e35": 0.86}, "d_pC_per_N": {"d11": -3.3, "d12": 2.1, "d13": 3.7, "d15": 11.3, "d24": 11.9, "d26": 8.4, "d31": -7.2, "d32": 1.5, "d33": 13.6, "d35": 17.4}, "elastic_constants_GPa": {"C11": 306, "C12": 97.2, "C13": 131, "C22": 305, "C23": 108, "C33": 250, "C44": 91.4, "C55": 90.6, "C66": 47.3, "C15": 4.2, "C25": -26.4, "C35": -47.6, "C46": 6.6}}, "structure": {"cell": {"a": 9.677, "b": 3.642, "c": 6.553, "beta": 118.35}, "sites": [["Zr", "2a", 0, 0, 0], ["V", "2a", 0.165, 0, 0.6087], ["V", "2a", 0.8012, 0, 0.3581], ["O", "2a", 0.0132, 0, 0.6849], ["O", "2a", 0.2367, 0, 0.3525], ["O", "2a", 0.3469, 0, 0.8836], ["O", "2a", 0.6303, 0, 0.0659], ["O", "2a", 0.7109, 0, 0.5765], ["O", "2a", 0.9512, 0, 0.278]], "relaxed_in": "r²SCAN+U (U = 1 eV on V)", "starting_structure": "a calculated one from the Alexandria database"}, "ground_state": {"method": "r²SCAN+U", "program": "dft", "energy_above_hull_meV_per_atom": 63, "magnetic_order": "antiferromagnetic"}, "notes_on_the_results": {"notes": ["The longitudinal e is largest in size along (x, y, z) = (0.37, 0.00, 0.93), at +2.21 C/m². Of that, −0.05 comes from the electrons with the atoms held, and +2.26 from the atoms' shifts, to which the vibration at 95 cm⁻¹ (46% O, 44% Zr and 11% V, by kinetic energy) gives +2.05.", "A plate's most nearly longitudinal thickness vibration has a coupling k² of up to 5.5%, with the plate's normal along (x, y, z) = (0.37, 0.00, 0.93). Along it, the static permittivity with the cell held is 45.1, and the stiffness against stretching is 210 GPa. A shear thickness vibration's k² is up to 8.4%, with the normal along (x, y, z) = (0.87, 0.00, 0.49). Its motion is along (x, y, z) = (−0.40, 0.00, 0.92), with an e of 1.25 C/m² in size and a stiffness at zero field of 52.1 GPa. The static permittivity along that normal is 37.2.", "In a film that its substrate holds in the plane, the transverse coefficient e₃₁,f, which is the charge on its faces for a stretch in the plane, is up to 2.36 C/m² in size, with the film's normal along (x, y, z) = (0.48, 0.00, 0.88). With that normal, e₃₁,f is −2.36 C/m² for a stretch along (x, y, z) = (0.88, 0.00, −0.48), against −0.07 for one across that. Of the −2.36, +0.07 comes from the electrons with the atoms held, and −2.43 from the atoms' shifts, to which the vibration at 95 cm⁻¹ (46% O, 44% Zr and 11% V, by kinetic energy) gives −2.18. The harvesting figure e₃₁,f²/ε is up to 13.3 GPa, with the normal along (x, y, z) = (0.49, 0.00, 0.87), where the film's relative permittivity is 47.5.", "In size, the largest longitudinal d is 18.0 pC/N, along (x, y, z) = (0.37, 0.00, 0.93). The largest voltage coefficient g of a plate with electrodes on its faces, which is d over the free crystal's permittivity, both along its normal, is 40.1 mV m/N, along (x, y, z) = (0.36, 0.00, 0.93). The largest shear coefficient of any cut is 23.5 pC/N in size, with the field along (x, y, z) = (0.86, 0.00, 0.51), and the shear in a plane that contains the field. The hydrostatic coefficient, which is the polarisation that an equal pressure on all sides gives, is 8.3 pC/N in size.", "For comparison, the crystal was relaxed again and calculated wholly in PBEsol, with a U of 2.4 eV on V. Its volume there is 1.0% smaller. That gives a largest longitudinal e of 5.01 C/m² and d of 62.8 pC/N. That relaxation, and any run in PBEsol with phonons or Berry phases, count in this record's times, but not in its values."]}, "run_times": {"this_property": ["r²SCAN+U finite-difference Γ-point phonons with their ground state (18 atoms, 120 k-points, spin-polarised): 68 min on 16 vCPUs (AMD EPYC).", "r²SCAN+U single point with Berry-phase polarisation, 68 runs (18 atoms, 210 k-points, spin-polarised): 1.8 to 3.5 min each on 16 vCPUs (AMD EPYC), summing to 3.0 h.", "HSE06 single point (18 atoms, 45 k-points, spin-polarised): 8.1 min on 16 vCPUs (AMD EPYC).", "HSE06 DFPT permittivity and Born charges with their ground state (18 atoms, 45 k-points, spin-polarised): 29 min on 32 vCPUs (AMD EPYC).", "PBEsol+U single point, 4 runs (18 atoms, spin-polarised): from 17 s (36 k-points, light settings) to 35 s (48 k-points) on 4 vCPUs (AMD EPYC), summing to 1.8 min.", "PBEsol+U single point (18 atoms, 200 k-points, spin-polarised): 35 s on 16 vCPUs (AMD EPYC).", "PBEsol+U search for the lowest filling of the orbitals, 2 runs (18 atoms, 12 k-points, spin-polarised, light settings): 8 to 18 s each on 4 vCPUs (AMD EPYC).", "PBEsol+U relaxation (18 atoms, 48 k-points, spin-polarised, 8 steps): 30 s on 16 vCPUs (AMD EPYC).", "PBEsol+U single point with band energies, 3 runs (18 atoms, 200 k-points, spin-polarised): from 32 s (bands at 60 k-points) to 66 s (bands at 191 k-points) on 16 vCPUs (AMD EPYC), summing to 2.2 min.", "PBEsol+U DFPT Γ-point phonons, permittivity and Born charges with their ground state (18 atoms, 120 k-points, 144-point k-mesh for the field's response in a reduced basis, spin-polarised): 70 min on 16 vCPUs (AMD EPYC).", "PBEsol+U single point with Berry-phase polarisation, 13 runs (18 atoms, 210 k-points, spin-polarised): 85 s to 1.9 min each on 16 vCPUs (AMD EPYC), summing to 22 min.", "Together these used 110 vCPU-hours."]}}